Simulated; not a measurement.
{"formula": "BaSe", "space_group": "Fm-3m", "property": "point defect", "of": {"defect": "Br on Se's site"}, "method": {"name": "r²SCAN+rVV10 supercell at one k-point, searched from several starting structures in PBEsol, corrected for its size, and set against HSE06's band edges", "program": "VASP 6.6.1, with our DFT code for the band edges and the permittivity, and pydefect 0.10.1 for the correction", "known_error": "Twenty donors' levels were 0.15 eV from measured ones on average, but the seven deeper than 0.1 eV were 0.4 off and the worst 1.4; formation energies were 0.5 eV off for Schottky and Frenkel pairs, nearly all in halides, and a like calculation of neutral oxygen vacancies was 0.8 eV off."}, "notes": ["Charges from +1 to −1 were calculated, in a supercell of 54 atoms whose images lie 14.0 Å apart. There, at one mean-value k-point, away from Γ, VASP relaxed nine defect structures with PBEsol, and then, with r²SCAN+rVV10, the best at each charge that the defect held. A relaxation stops, often at its first step in the second functional, once it is predicted to gain under 4 meV more in the first or 8 meV in the second, and that gain is counted. One that runs out of steps may have up to 50 meV left. The size correction (after Kumagai and Oba) uses a static permittivity of 11.9.", "The remaining notes are on the crystal's structure and ground state.", "The gap in r²SCAN+rVV10 is typically 20 to 30% too narrow, by our tests."], "caution": "Some of these results are doubtful; see the notes after them.", "structure": {"cell": {"a": 6.609}, "sites": [["Ba", "4a", 0, 0, 0], ["Se", "4b", 0.5, 0.5, 0.5]], "relaxed_in": "r²SCAN+rVV10", "starting_structure": "a measured one from the Crystallography Open Database"}, "values": {"host_band_gap_eV": 2.81, "stable_charges": [1, 0], "transition_levels": [{"charges": "+1/0", "above_valence_band_eV": 2.77, "below_conduction_band_eV": 0.04, "kind": "shallow donor"}], "formation_energy_with_fermi_level_at_valence_band_top_eV": {"+1": -2.61, "0": 0.16}, "formation_energy_with_fermi_level_in_mid_gap_eV": -1.21, "growth_for_these_energies": {"favours_the_defect": "most", "chemical_potentials_from_elements_at_0_K_eV": {"Br": -3.6, "Se": -4.32}, "in_equilibrium_with": ["solid Ba₆Se₅Br from Alexandria"]}}, "ground_state": {"method": "r²SCAN+rVV10", "program": "our DFT code", "energy_above_hull_meV_per_atom": 0, "magnetic_order": "none"}, "notes_on_the_results": {"notes": ["Aligned by the mean electrostatic potential, HSE06's valence-band top lies 0.32 eV below r²SCAN+rVV10's, and its conduction-band bottom 0.26 eV above r²SCAN+rVV10's, whose gap is 2.23 eV with the supercell's settings. Unless it is said below, a deep level stays put while those edges move, so its depth changes by that edge's shift.", "The level (+1/0) is shallow: no deeper state of its electron was found by a search that began in PBEsol, and a hydrogen-like model with a calculated band mass of 0.4 free-electron masses binds it by roughly 0.038 eV.", "At a charge of +1, it has 6 Ba at 3.42 Å, where Se had 6 Ba at 3.30 Å.", "At a charge of −1 the extra electrons spread widely from each of the search's usual starting structures that settled in PBEsol, whose conduction band lies too low. So three distorted starting structures were relaxed again at a k-point where that band lies 0.25 eV higher. None gave a settled structure with those electrons localised in the gap. A DX centre isn't ruled out.", "Br₂ is taken as no richer than at 1000 K and 1 bar, and all else is at 0 K. With the Fermi level less than 2.61 eV above the valence-band top its energy is below zero, so it would form until it had pushed the Fermi level back.", "Only the nearest neighbours are listed, so longer bonds may be left out. HSE06 often makes so wide a gap too narrow, by a few tenths of an eV or, in the widest, by over 2 eV, so levels may lie further from one edge or both than is given, and one just inside the true gap may be missed. The edges' error also passes into the formation energies of charged states, and of those with a shallow or localised carrier."]}, "run_times": {"this_property": ["Our DFT code, r²SCAN single point, 2 runs (2 atoms): 5 s (5×5×5 k-mesh) and 5 s (8×8×8 k-mesh) on 4 vCPUs (AMD EPYC).", "Our DFT code, r²SCAN single point with band energies, 4 runs (2 atoms): from 4 s (5×5×5 k-mesh, bands at 11 k-points) to 6 s (5×5×5 k-mesh, bands at 47 k-points) on 4 vCPUs (AMD EPYC), summing to 20 s.", "Our DFT code, HSE06 single point with band energies (2 atoms, 5×5×5 k-mesh, bands at 2 k-points): 10 s on 16 vCPUs (AMD EPYC).", "Our DFT code, r²SCAN DFPT Γ-point phonons, permittivity and Born charges with their ground state (2 atoms, 6×6×6 k-mesh, further k-points of its own for the field's response): 13 s on 4 vCPUs (AMD EPYC).", "pydefect, finite-size charge corrections, 8 runs: 3 s each on 4 vCPUs (AMD EPYC), summing to 24 s.", "Its runs, timed or not, include those on the perfect crystal, and any on an element, but not those behind its hull of competing phases."]}}